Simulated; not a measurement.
{"formula": "ZnSiAsP", "space_group": "I2_12_12_1", "property": "surface energy and band edges", "of": {"face": "(0 0 1)", "termination": "half a plane of As, with ZnSi at 1.40 Å beneath it as cut"}, "method": {"name": "r²SCAN on a slab, with HSE06 for the band edges that are marked so", "program": "dft", "known_error": "In our tests on ten faces, ionisation energies were on average 0.4 eV off in HSE06 and 0.8 in r²SCAN, and up to 1.1 and 1.7 too low (MgO), and seven faces' affinities 0.3 and 0.4 eV off on average, and up to 0.9 and 1.2; the surface energy is untested."}, "notes": ["The band edges are the crystal's own, and leave out the face's states in the gap.", "The cut leaves half of one plane on each side, and a face that ends in a whole plane can have very different values.", "The cut breaks 6.6 Si–As (2.35 Å) and 6.6 Zn–As (2.44 Å) bonds per nm², for the two new faces together.", "The slab is bare and stoichiometric. A learned potential (PET-OMat) chose its cut and starting positions, from which r²SCAN relaxed it, with its middle held. A reconstruction may have been missed.", "The remaining notes are on the crystal's structure and ground state.", "The gap in r²SCAN is typically 20 to 30% too narrow, by our tests."], "caution": "Some of these results are doubtful; see the notes after them.", "structure": {"cell": {"a": 5.471, "b": 5.509, "c": 10.694}, "sites": [["Zn", "4c", 0, 0.25, 0.1175], ["Si", "4c", 0, 0.25, 0.6213], ["As", "4a", 0.26, 0, 0.25], ["P", "4b", 0.25, 0.5197, 0]], "relaxed_in": "r²SCAN", "starting_structure": "a calculated one from the Materials Project", "slab": {"atoms": 64, "thickness_A": 21.4, "surface_cell": {"a": 5.51, "b": 10.94, "gamma": 90.0}}}, "values": {"surface_energy_J_per_m2": 1.05, "ionisation_energy_eV": 5.6, "electron_affinity_eV": 4.2, "ionisation_energy_hse06_eV": 5.86, "electron_affinity_hse06_eV": 4.04, "gap_at_face_eV": 0.86, "empty_surface_states_below_conduction_bottom_eV": 0.55, "tensile_surface_stress_averaged_over_directions_N_per_m": 1.4, "outer_atoms_move_out_from_slab_middle_A": {"As": 0.11}}, "ground_state": {"method": "r²SCAN", "program": "dft", "energy_above_hull_meV_per_atom": 8, "magnetic_order": "none"}, "notes_on_the_results": {"notes": ["Relaxing forms new As–As bonds of 2.52 Å.", "Another cut of this face, which the learned potential puts about as low or lower, wasn't calculated to the end or failed a check."]}, "run_times": {"this_property": ["The learned potential PET-OMat, first guess at the structure, which DFT may not use (8 atoms): 13 s on 4 vCPUs (AMD EPYC).", "The learned potential PET-OMat, screening and relaxations of candidate slabs, 3 runs (at most 128 atoms): from 49 s (1 face) to 3.4 min (14 faces) on 16 vCPUs (Intel Xeon), summing to 5.2 min.", "r²SCAN single point, 14 runs: from 16 s (24 atoms, 16 k-points, cell with vacuum) to 2.1 min (40 atoms, 81 k-points, cell with vacuum) on 16 vCPUs (AMD EPYC), summing to 10 min.", "r²SCAN single point, 5 runs: from 12 s (8 atoms, 112 k-points) to 37 s (48 atoms, 3 k-points, cell with vacuum) on 4 vCPUs (AMD EPYC), summing to 1.8 min.", "r²SCAN relaxation in a fixed cell, 6 runs (cell with vacuum): from 23 s (24 atoms, 9 k-points, 6 steps) to 78 s (64 atoms, 12 k-points, 5 steps) on 16 vCPUs (AMD EPYC), summing to 5.0 min.", "r²SCAN single point with band energies, 3 runs (cell with vacuum): from 50 s (40 atoms, 16 k-points, bands at 20 k-points) to 2.4 min (80 atoms, 8 k-points, bands at 18 k-points) on 16 vCPUs (AMD EPYC), summing to 5.2 min.", "r²SCAN single point with band energies, 2 runs (8 atoms, bands at 1 k-point): 7 s (48 k-points) and 9 s (5×5×5 k-mesh) on 4 vCPUs (AMD EPYC).", "HSE06 single point with band energies (8 atoms, 5×5×5 k-mesh, bands at 3 k-points): 35 s on 16 vCPUs (AMD EPYC).", "HSE06 single point, 3 runs (cell with vacuum): from 2.4 min (24 atoms, 4 k-points) to 20 min (48 atoms, 6 k-points) on 16 vCPUs (AMD EPYC), summing to 32 min.", "Together these used 16 vCPU-hours.", "These runs were for 4 cuts of its faces together."]}}